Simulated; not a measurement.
{"material": "amorphous SiO₂/largely crystalline HfO₂ with an oxide layer of 75% Li and 25% Th", "family": "dipole layers between amorphous silica and largely crystalline hafnia", "design": {"dopant": "Th", "codopant": "Li", "share": 75}, "added_cations_1e14_per_cm2": {"Li": 5.44, "Th": 1.81}, "method": "Learned potentials made this structure. NEP89 quenched the two films, and PET-MAD relaxed them, and then, with every mass set to 25 u, melted the middle of the stack at 5000 K, held it at 3200 K for 4.5 ps, cooled it to 1400 K in 9 ps and then to 100 K, and relaxed it. r²SCAN at 500 eV (PAW, Γ point, dipole correction) then relaxed it for up to 12 steps, towards 0.12 eV/Å. Atoms tagged 0 stayed where the potentials put them, and those tagged 2 moved as one body. The undoped stacks' and crystalline oxides' values were calculated beforehand in the DFT code, with the same PAW files. A threshold shift is the vacuum step of a blank, which is the same stack with a layer of HfO₂, less this stack's.", "check_against_measurements": "This method missed its check: for six elements, differences between mean shifts were 0.32 V off, where 0.25 was allowed and predicting no change gives 0.44. That supports a large change's direction, and not its size. The other quantities are unchecked. No measured shift was compared for Li. No measured shift was compared for Th.", "limits": "There is no silicon channel, gate metal or fixed charge, and the layer was put at the interface by hand. The potentials have no explicit long-range electrostatics. PET-MAD's energies favour large dipoles more than r²SCAN's do, so it probably exaggerates differences between layers. The slab's free faces can set its gap. The melt's height is fixed by an assumed volume for each oxide, which the added thickness mostly repeats.", "note": "This is one small glass. Its step scatters from glass to glass by 0.6 to 1.2 V, depending on the layer, so only the mean of many is a prediction. A state's shares are as the DFT code divides it among the atoms, and another division would give other shares.", "zero_of_the_shifts": "The blank only adds HfO₂ to HfO₂, which should shift nothing, yet its vacuum step lies 0.26 ± 0.05 V from that of the stack with no layer, for an unknown cause. So the zero of these shifts is unsure by about that much, and those from the blank were mostly more negative than the measured ones.", "threshold_shift_of_all_cells_V": {"mean": -0.895, "standard_error": 0.072, "cells": 128, "mean_from_the_stack_with_no_layer": -0.631}, "r2SCAN": {"vacuum_step_hafnia_less_silica_eV": 0.081, "slab_gap_eV": 3.831, "highest_filled_state_shares": {"Si": 0.0, "O": 0.94, "Hf": 0.06, "Th": 0.0, "Li": 0.01}, "lowest_empty_state_shares": {"Si": 0.25, "O": 0.66, "Hf": 0.03, "Th": 0.01, "Li": 0.05}, "threshold_shift_V": -1.486, "largest_force_left_eV_per_angstrom": 0.067, "dopants": {"Li": {"effective_coordination_number": 2.69, "oxygen_bond_angstrom": 1.908, "share_of_its_oxygens_on_Si": 0.5, "share_of_its_oxygens_on_Hf": 0.61}, "Th": {"effective_coordination_number": 5.86, "oxygen_bond_angstrom": 2.355, "share_of_its_oxygens_on_Si": 0.25, "share_of_its_oxygens_on_Hf": 0.83}}, "Si_O_Si_bridges": 43, "oxygens_on_one_Si": 9, "O_O_bonds": 0}, "structure_from_the_learned_potentials": {"cell_angstrom": [10.5, 10.5, 28.0], "elements": "Si O Si O O Si Si O Si O O O O Si O Si O O O O Si O Si O O Si Si Si O O O O Si O O Si O O O Si O O O Si O Si O O O O O O O Si Si O O O O O O O Si Si Si O Si O O Si O O O Hf O O O Hf Hf O Hf O O O O O O O O O O Hf O O O Hf O O O Hf O O O O O Hf O O O Hf O Hf O Hf Hf O Hf O O O O O Hf Hf O Hf Hf O O O Hf O Hf Hf O O Hf O O O Hf O Hf Hf Th Li O Li Li O Li O Li O O O Li O Th", "tags": "000011000110111111111010000111101010110101001101010011001110000000001100122111212212122122211111112122112221221221221211122211112212211221222111111111111111111", "positions_angstrom": [[4.75, 7.036, 8.674], [2.42, 5.132, 5.928], [0.911, 1.338, 6.193], [9.968, 1.146, 5.424], [8.2, 0.499, 12.018], [8.036, 6.424, 9.004], [4.015, 5.354, 6.306], [6.361, 6.863, 8.884], [9.177, 10.267, 5.857], [9.341, 7.322, 8.927], [6.328, 9.256, 10.936], [8.077, 5.046, 8.027], [3.659, 4.558, 12.676], [4.247, 0.911, 11.106], [5.883, 3.375, 14.061], [10.237, 8.604, 12.913], [3.178, 4.499, 10.128], [9.288, 7.468, 12.201], [4.526, 0.906, 9.494], [1.421, 8.845, 9.892], [1.72, 4.687, 9.485], [4.184, 5.686, 7.915], [4.871, 8.588, 11.265], [8.884, 2.545, 8.139], [4.571, 6.675, 5.518], [6.017, 2.934, 6.281], [1.333, 4.062, 6.522], [6.868, 0.298, 11.175], [1.309, 8.145, 13.114], [7.082, 6.05, 12.945], [3.775, 9.844, 11.453], [9.097, 10.41, 7.497], [0.133, 3.824, 12.203], [2.568, 8.235, 5.537], [3.345, 2.176, 11.514], [8.727, 3.839, 7.165], [0.017, 10.001, 12.063], [7.077, 1.045, 9.737], [7.56, 3.459, 6.076], [8.457, 6.081, 12.01], [10.188, 4.301, 6.528], [5.642, 1.016, 11.94], [1.618, 2.688, 5.687], [0.97, 7.788, 8.89], [1.459, 6.256, 9.13], [9.728, 0.82, 11.535], [4.386, 8.223, 7.614], [0.688, 4.2, 10.673], [6.209, 0.022, 7.533], [9.816, 0.819, 9.936], [0.701, 8.116, 7.355], [10.209, 9.089, 5.336], [5.517, 3.708, 10.911], [3.98, 3.751, 11.319], [6.171, 10.5, 5.903], [0.667, 1.459, 7.793], [7.908, 5.816, 10.527], [4.726, 6.162, 14.602], [4.265, 7.556, 10.153], [5.818, 1.536, 5.441], [7.659, 10.104, 5.327], [1.819, 3.884, 8.043], [4.148, 8.184, 5.991], [5.887, 1.155, 8.642], [1.2, 8.951, 6.051], [4.926, 4.071, 5.888], [9.696, 1.158, 8.383], [5.078, 9.391, 5.401], [9.266, 4.744, 12.411], [5.929, 6.886, 13.757], [1.77, 10.483, 6.063], [5.759, 2.565, 7.851], [2.223, 4.055, 19.017], [4.232, 2.428, 22.249], [0.232, 9.431, 20.66], [4.133, 1.382, 18.066], [2.335, 4.308, 16.506], [4.245, 0.256, 16.2], [6.898, 7.677, 21.146], [1.7, 7.762, 18.987], [4.235, 5.926, 22.248], [3.089, 0.678, 22.671], [7.718, 9.462, 16.552], [5.531, 7.676, 22.618], [9.64, 9.006, 14.353], [0.234, 5.93, 20.66], [5.483, 9.43, 20.662], [2.495, 6.987, 16.232], [0.28, 4.177, 22.615], [8.008, 2.427, 20.857], [8.011, 5.928, 20.855], [2.289, 5.903, 18.106], [9.393, 0.216, 18.715], [10.44, 6.862, 15.276], [4.31, 6.304, 17.784], [1.441, 8.322, 15.215], [9.141, 4.21, 19.054], [9.518, 8.18, 17.915], [8.339, 4.178, 22.668], [9.024, 6.124, 18.637], [5.48, 2.429, 20.662], [3.091, 7.678, 22.67], [0.315, 5.73, 17.72], [6.498, 4.212, 19.118], [0.229, 2.426, 20.658], [9.484, 2.426, 22.245], [3.088, 4.178, 22.673], [1.082, 9.66, 16.572], [5.53, 4.177, 22.618], [9.487, 9.427, 22.249], [4.84, 9.198, 17.402], [9.484, 5.926, 22.246], [0.282, 0.679, 22.617], [6.967, 2.571, 15.528], [1.647, 4.178, 21.145], [2.761, 9.429, 20.858], [2.265, 2.418, 17.774], [5.483, 5.927, 20.661], [3.475, 9.101, 15.15], [7.264, 7.567, 19.039], [5.44, 3.36, 16.639], [8.341, 0.68, 22.673], [4.234, 9.428, 22.247], [6.897, 0.678, 21.147], [0.284, 2.615, 17.28], [0.591, 9.475, 18.467], [4.478, 7.577, 16.297], [8.335, 6.042, 16.756], [2.758, 2.429, 20.86], [2.762, 5.927, 20.858], [5.917, 2.483, 18.477], [5.531, 0.679, 22.62], [1.647, 0.677, 21.143], [8.618, 7.871, 15.838], [2.941, 1.804, 15.826], [8.009, 9.428, 20.864], [1.649, 7.678, 21.144], [1.594, 0.75, 18.938], [8.34, 7.675, 22.672], [0.282, 7.679, 22.616], [6.897, 4.178, 21.144], [6.652, 0.59, 19.078], [7.779, 9.484, 18.452], [9.427, 2.33, 18.677], [3.87, 3.803, 14.875], [6.549, 3.932, 12.453], [7.744, 2.297, 17.492], [1.843, 9.35, 11.528], [4.571, 10.027, 19.099], [8.723, 3.379, 15.057], [5.772, 5.922, 18.837], [10.219, 2.23, 12.123], [3.224, 6.382, 12.777], [5.882, 0.863, 15.418], [0.984, 4.114, 13.541], [5.002, 7.702, 12.623], [6.218, 4.198, 9.315], [6.631, 7.721, 14.945], [10.384, 4.585, 15.704]]}, "structure_after_r2SCAN": {"cell_angstrom": [10.5, 10.5, 28.0], "elements": "Si O Si O O Si Si O Si O O O O Si O Si O O O O Si O Si O O Si Si Si O O O O Si O O Si O O O Si O O O Si O Si O O O O O O O Si Si O O O O O O O Si Si Si O Si O O Si O O O Hf O O O Hf Hf O Hf O O O O O O O O O O Hf O O O Hf O O O Hf O O O O O Hf O O O Hf O Hf O Hf Hf O Hf O O O O O Hf Hf O Hf Hf O O O Hf O Hf Hf O O Hf O O O Hf O Hf Hf Th Li O Li Li O Li O Li O O O Li O Th", "tags": "000011000110111111111010000111101010110101001101010011001110000000001100122111212212122122211111112122112221221221221211122211112212211221222111111111111111111", "positions_angstrom": [[4.75, 7.036, 8.674], [2.42, 5.132, 5.928], [0.911, 1.338, 6.193], [9.968, 1.146, 5.424], [8.215, 0.434, 11.988], [8.035, 6.424, 8.997], [4.015, 5.354, 6.306], [6.361, 6.863, 8.884], [9.177, 10.267, 5.857], [9.337, 7.329, 8.924], [6.345, 9.222, 10.879], [8.077, 5.046, 8.027], [3.68, 4.485, 12.626], [4.256, 0.859, 11.086], [5.907, 3.197, 13.952], [10.258, 8.495, 12.848], [3.201, 4.476, 10.092], [9.285, 7.389, 12.114], [4.526, 0.861, 9.471], [1.448, 8.871, 9.85], [1.737, 4.678, 9.484], [4.184, 5.686, 7.915], [4.906, 8.546, 11.258], [8.884, 2.545, 8.139], [4.571, 6.675, 5.518], [6.017, 2.934, 6.281], [1.333, 4.062, 6.522], [6.882, 0.259, 11.142], [1.324, 8.014, 12.996], [7.116, 5.914, 12.889], [3.804, 9.791, 11.459], [9.097, 10.41, 7.497], [0.17, 3.734, 12.165], [2.568, 8.235, 5.537], [3.353, 2.125, 11.479], [8.727, 3.839, 7.165], [0.028, 9.914, 12.029], [7.087, 1.041, 9.721], [7.56, 3.459, 6.076], [8.487, 5.985, 11.963], [10.188, 4.301, 6.528], [5.657, 0.972, 11.906], [1.618, 2.688, 5.687], [0.97, 7.788, 8.89], [1.442, 6.249, 9.138], [9.747, 0.738, 11.516], [4.386, 8.223, 7.614], [0.711, 4.134, 10.639], [6.209, 0.022, 7.533], [9.817, 0.764, 9.914], [0.701, 8.116, 7.355], [10.209, 9.089, 5.336], [5.53, 3.628, 10.85], [3.997, 3.698, 11.27], [6.171, 10.5, 5.903], [0.667, 1.459, 7.793], [7.92, 5.736, 10.48], [4.75, 6.014, 14.487], [4.264, 7.532, 10.148], [5.818, 1.536, 5.441], [7.659, 10.104, 5.327], [1.819, 3.884, 8.043], [4.148, 8.184, 5.991], [5.887, 1.155, 8.642], [1.2, 8.951, 6.051], [4.926, 4.071, 5.888], [9.696, 1.158, 8.383], [5.078, 9.391, 5.401], [9.314, 4.664, 12.355], [5.978, 6.758, 13.705], [1.77, 10.483, 6.063], [5.759, 2.565, 7.851], [2.238, 3.805, 18.88], [4.245, 2.172, 22.108], [0.245, 9.175, 20.52], [4.152, 1.163, 17.921], [2.334, 4.096, 16.387], [4.268, 0.043, 16.046], [6.911, 7.422, 21.005], [1.72, 7.526, 18.853], [4.248, 5.67, 22.107], [3.102, 0.422, 22.53], [7.784, 9.274, 16.447], [5.544, 7.42, 22.478], [9.677, 8.855, 14.297], [0.247, 5.674, 20.52], [5.496, 9.174, 20.522], [2.52, 6.791, 16.139], [0.292, 3.921, 22.475], [8.021, 2.172, 20.716], [8.024, 5.672, 20.715], [2.311, 5.669, 17.99], [9.409, -0.032, 18.62], [10.479, 6.664, 15.146], [4.342, 6.062, 17.654], [1.478, 8.122, 15.112], [9.167, 3.948, 18.913], [9.539, 7.934, 17.794], [8.352, 3.922, 22.528], [9.036, 5.859, 18.53], [5.493, 2.173, 20.521], [3.103, 7.423, 22.529], [0.34, 5.5, 17.616], [6.536, 3.97, 18.969], [0.242, 2.171, 20.517], [9.497, 2.171, 22.104], [3.101, 3.922, 22.532], [1.089, 9.44, 16.456], [5.543, 3.921, 22.477], [9.5, 9.171, 22.108], [4.864, 9.006, 17.274], [9.496, 5.671, 22.105], [0.295, 0.423, 22.477], [7.005, 2.333, 15.386], [1.66, 3.922, 21.004], [2.773, 9.173, 20.718], [2.268, 2.174, 17.64], [5.496, 5.671, 20.52], [3.499, 8.896, 15.013], [7.282, 7.304, 18.889], [5.473, 3.139, 16.504], [8.354, 0.424, 22.532], [4.247, 9.172, 22.106], [6.91, 0.422, 21.006], [0.289, 2.378, 17.142], [0.604, 9.232, 18.352], [4.498, 7.372, 16.212], [8.398, 5.79, 16.617], [2.77, 2.173, 20.719], [2.774, 5.671, 20.718], [5.939, 2.247, 18.336], [5.543, 0.424, 22.479], [1.66, 0.421, 21.003], [8.688, 7.662, 15.772], [2.967, 1.599, 15.69], [8.022, 9.172, 20.724], [1.662, 7.422, 21.004], [1.607, 0.509, 18.793], [8.353, 7.419, 22.531], [0.294, 7.423, 22.476], [6.909, 3.922, 21.004], [6.656, 0.343, 18.935], [7.792, 9.245, 18.34], [9.444, 2.066, 18.542], [3.915, 3.619, 14.812], [6.57, 3.826, 12.397], [7.763, 2.048, 17.352], [1.883, 9.257, 11.527], [4.642, 9.861, 18.953], [8.739, 3.139, 14.893], [5.796, 5.664, 18.705], [10.252, 2.147, 12.078], [3.35, 6.292, 12.852], [5.892, 0.632, 15.238], [1.031, 3.987, 13.491], [5.092, 7.633, 12.586], [6.32, 4.215, 9.345], [6.675, 7.532, 14.92], [10.391, 4.371, 15.627]]}, "run_times": ["melt and quench of 2 cells with the learned potential PET-MAD, 64 runs (159 atoms): 2,558 to 6,768 s each on 4 vCPUs (AMD EPYC, Intel Xeon).", "r²SCAN relaxation, 128 runs (159 atoms): 116 to 1,027 s each on 16 vCPUs (AMD EPYC, Intel Xeon).", "HSE06 single point, 4 runs (159 atoms): 545 to 753 s each on 16 vCPUs (Intel Xeon)."]}